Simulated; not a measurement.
{"formula": "BaAgP", "space_group": "P6_3/mmc", "property": "relaxed structure and formation energy", "method": {"name": "r²SCAN+rVV10", "program": "dft", "known_error": "On compounds with a large volume per atom in our tests, it missed measured formation enthalpies by 0.06 eV per atom and volumes by 1.7% on average. Its competing phases and elements may have used any of our builds. Put on one zero, their energies agreed within 0.13 meV per atom in nine of ten, but about one magnetic run in fifty ended in another state."}, "notes": ["A learned potential took the relaxation's first steps, and DFT finished it. No distortion of lower symmetry was looked for, except any that an order of spins or orbitals brings, so the crystal may be unstable against one.", "The hull is built from a list of measured and predicted phases of these elements, in the same method. Most of those were relaxed by a learned potential and then loosely by DFT, which in a few left the potential's cell as it was.", "In our tests the cohesive energies of 22 transition metals missed by 0.4 eV per atom on average, and a compound carries its elements' errors in proportion.", "The formation energy is relative to bcc Ba, fcc Ag and black P (measured enthalpies usually start from red P or else from white P, which lies higher)."], "caution": "Some of these results are doubtful; see the notes after them.", "values": {"formation_energy_eV_per_atom": -0.892, "energy_above_hull_meV_per_atom": 0, "cohesive_energy_eV_per_atom": 3.87, "band_gap_eV": 0.39, "gap_is_direct": false, "least_direct_gap_eV": 0.83, "density_g_per_cm3": 5.95, "volume_Å3_per_atom": 25.71, "magnetic_order": "none", "dimensions_of_bonding": 3, "is_polar": false, "nearest_neighbours_Å": {"Ag–P": 2.59, "Ba–Ag": 3.41}, "neighbours": {"Ba": "6 Ag at 3.41 Å and 6 P at 3.41 Å [BaP₆ octahedron, angles 82 to 98°]", "Ag": "3 P at 2.59 Å and 6 Ba at 3.41 Å [AgP₃ trigonal plane]", "P": "3 Ag at 2.59 Å and 6 Ba at 3.41 Å"}, "lowest_mixture_of_other_formulas": [{"formula": "Ba5P4", "space_group": "Cmce", "share_of_atoms": 0.375, "formation_energy_eV_per_atom": -1.291, "structure_is_from": "the Materials Project"}, {"formula": "Ag", "share_of_atoms": 0.333}, {"formula": "Ba3P4", "space_group": "Fdd2", "share_of_atoms": 0.292, "formation_energy_eV_per_atom": -1.186, "structure_is_from": "the Materials Project"}], "energy_above_that_mixture_meV_per_atom": -62}, "measured": ["Measured at an unlisted temperature: a = 4.496 Å and c = 8.828 Å (Zeitschrift für Naturforschung B 34, 1373, 1979; COD 7209317). The relaxed volume is 0.2% smaller.", "Measured: volume 25.76 Å³/atom (diffraction)."], "structure": {"cell": {"a": 4.482, "c": 8.865}, "sites": [["Ba", "2a", 0, 0, 0], ["Ag", "2c", "1/3", "2/3", 0.25], ["P", "2d", "1/3", "2/3", 0.75]], "relaxed_in": "r²SCAN+rVV10", "before_relaxation": {"source": "a measured one from the Crystallography Open Database", "space_group": "P6_3/mmc", "cell": {"a": 4.496, "c": 8.828}, "sites": [["Ba", "2a", 0, 0, 0], ["Ag", "2c", "1/3", "2/3", 0.25], ["P", "2d", "1/3", "2/3", 0.75]]}}, "notes_on_the_results": {"notes": ["With a gap as narrow as this crystal's, r²SCAN+rVV10 can put the wrong valley lowest, as it does in Ge.", "Through its 6 P, Ba shares faces with 2 Ba, edges with 6 Ba and 6 Ag, and corners with 12 Ba (Ba–P–Ba 135°) and 6 Ag. Through its 3 P, Ag shares edges with 6 Ba, and corners with 6 Ba and 6 Ag (Ag–P–Ag 120°).", "Learned potentials relaxed some other structures of this formula and put them higher, and DFT didn't calculate them. The nearest is in space group P-62m, and is estimated to lie about 150 meV per atom higher.", "The relaxed crystal is itself among the listed phases, one from the Materials Project, and the Materials Project or the COD lists a sample in its space group.", "No moments survive from a start with parallel spins.", "The band gap is indirect, from Γ to M. The least direct gap lies at Γ.", "In r²SCAN+rVV10, a gap as narrow as this crystal's is often half the real one, or less."]}, "run_times": {"relaxation_and_ground_state": ["r²SCAN+rVV10 single point, 3 runs (6 atoms): from 3 s (75 k-points, spin-polarised) to 11 s (405 k-points) on 4 vCPUs, summing to 21 s.", "r²SCAN+rVV10 relaxation (6 atoms, 196 k-points, 4 steps): 8 s on 4 vCPUs (Intel Xeon 6975P-C).", "r²SCAN+rVV10 single point with band energies, 2 runs (6 atoms, 196 k-points): 9 s (bands at 8 k-points) and 13 s (bands at 77 k-points) on 4 vCPUs (Intel Xeon Platinum 8259CL).", "Together these used 3.4 vCPU-minutes."]}}